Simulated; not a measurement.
{"title": "H* → H(g), at a surface Al atom on H-covered AlN(0001)", "sort": "desorption of a radical", "process": "epitaxy on AlN from the vapour, or its doping, pretreatment or contamination", "equation": "H* → H(g)", "surface": "H-covered AlN(0001): the face that ends in Al. Three top atoms in four bear H. The site is two neighbouring top atoms (Al and Al), which each bear H. The step takes place at the first of those two atoms. In the equation, * marks a group on the surface.", "series": [{"series": "desorption of a radical, as the crystal changes (reaction: H* → H(g); face: (0001); cover of the other sites: H; other atom's group: H)", "what_changes": "the crystal", "here": "AlN, at a surface Al atom, with one top atom in four uncovered"}, {"series": "desorption of a radical, as the reaction changes (crystal: AlN; face: (0001); cover of the other sites: H; other atom's group: H; at a surface Al atom, with one top atom in four uncovered)", "what_changes": "the reaction", "here": "H* → H(g)"}, {"series": "desorption of a radical, as the face changes (reaction: H* → H(g); crystal: AlN; cover of the other sites: H; other atom's group: H)", "what_changes": "the face", "here": "(0001), at a surface Al atom, with one top atom in four uncovered"}], "method": {"slab": "The slab has 8 atomic layers, and was built at the bulk's r²SCAN+rVV10 lattice constants. Its lowest two layers are held, as is the underside's ending of H on three dangling bonds in four and BF₃ on the fourth. The top's reconstruction and cover were chosen, and weren't tested against others. For this record DFT relaxed all but the 45 held atoms of the slab's 126 (Al₄₈B₃N₄₈H₁₈F₉), in a periodic cell of 10.75 by 10.75 Å at 120° (1.00 nm²) that is 25 Å high.", "dft": "Plane-wave PAW DFT in our DFT code, with a cutoff of 570 eV (around which the plane waves fade out), a 2×2 mesh of k-points shifted from Γ by 0.5 and 0.5 of a step, Gaussian smearing of 0.02 eV and a dipole correction. Each gas is one molecule in a box, at the same cutoff. Structures were converged on r²SCAN+rVV10's own forces, to 0.03 eV/Å unless a doubt says otherwise, by our optimiser, in which a learned potential only chooses the next point. Each energy is then a single point with a search for lower electronic states, magnetic ones included. The values in HSE06-D3(BJ), rev-vdW-DF2, RPBE and ωB97M-V are such single points on r²SCAN+rVV10's structures, and not those methods' own minima or saddles. RPBE has no dispersion term, so can put a state that dispersion binds, as it does a large adsorbed molecule, far too high.", "search": "Where a state's sites or forms were searched, that was done with the potential PET-MAD (PET-MAD-S 1.6, learned from r²SCAN without spin), with D3(BJ) added. DFT relaxed the lowest few, and its lowest is given, passing over any that were seen to have split or swapped atoms. A lower form may exist."}, "known_errors": ["Too few measurements were found to check this sort of step. Against the measured barrier to methyl's desorption from GaAs(001), whose face and coverage needn't be ours, r²SCAN+rVV10 was 0.37 eV too low (19% of its size). On the same structures the error was 0.26 eV (13%) in HSE06-D3(BJ), 0.36 eV (18%) in rev-vdW-DF2, 0.74 eV (38%) in RPBE.", "On our structures, mostly of non-metals, VASP's single points repeated 133 of r²SCAN+rVV10's barriers to 0.008 eV on average (1% of their mean size), and 159 reaction energies to 0.012 eV (1%). A finer k-mesh moved such values by under 0.01 eV on average (under 1%), and by 0.17 eV at most.", "Energies are electronic ones, extrapolated to no smearing, with no zero-point, thermal or entropy terms and no spin–orbit coupling. They hold for this slab and coverage, and the slab's size wasn't varied for this case."], "values": [{"quantity": "desorption energy", "definition": "The energy that it takes to break the Al–H bond and carry the radical to the gas, with the surface relaxed before and after. No path between the two was calculated.", "eV": {"r²SCAN+rVV10": 3.72, "HSE06-D3(BJ)": 3.74, "rev-vdW-DF2": 3.78, "RPBE": 3.51, "ωB97M-V": 4.03}, "agreement": "The slab's 4 methods with dispersion agree on the sign, and span 0.31 eV, or 8% of r²SCAN+rVV10's value. RPBE, without dispersion, has the same sign as r²SCAN+rVV10."}], "states": {"about": "All of these are r²SCAN+rVV10's, unless a key names another method. An atom's number is its place in the cell, and a bonded neighbour is any atom within about 1.3 times the sum of the covalent radii, which at a saddle can be a mere contact. Atoms' moments are Hirshfeld's. A slab's gap and edges are those of the whole thin slab at its k-points, surface states and underside included, so they aren't the material's own. Those points omit Γ, so they can overstate even the slab's gap, and serve only to compare states. The dipole is the whole cell's, and is positive where its positive end is on top.", "each": [{"state": "the surface before", "formula": "Al₄₈B₃N₄₈H₁₈F₉", "forms_relaxed_by_dft": 2, "bonded_neighbours_Å": {"Al6": "H125 1.58, N17 1.91, N16 1.93, N20 1.93", "H125": "Al6 1.58"}, "bader_charges_e": {"Al6": 2.44, "H125": -0.74}, "gap_eV": {"r²SCAN+rVV10": 4.08, "HSE06-D3(BJ)": 4.86}, "band_edges_from_the_vacuum_eV": {"r²SCAN+rVV10": {"highest_filled": -8.15, "lowest_empty": -4.07}, "HSE06-D3(BJ)": {"highest_filled": -8.65, "lowest_empty": -3.79}}, "dipole_e_Å": -0.35, "positions_Å": "Al6 3.56 3.10 16.17; N16 4.49 1.56 15.47; N17 1.79 3.10 15.46; N20 4.49 4.65 15.47; H125 3.58 3.10 17.75"}, {"state": "the surface after", "formula": "Al₄₈B₃N₄₈H₁₇F₉", "forms_relaxed_by_dft": 2, "bonded_neighbours_Å": {"Al6": "N17 1.91, N20 1.94, N16 1.94"}, "bader_charges_e": {"Al6": 1.82}, "moments_muB": {"cell": 1.0, "Al6": 0.56}, "gap_eV": {"r²SCAN+rVV10": 1.41, "HSE06-D3(BJ)": 1.84}, "band_edges_from_the_vacuum_eV": {"r²SCAN+rVV10": {"highest_filled": -5.49, "lowest_empty": -4.09}, "HSE06-D3(BJ)": {"highest_filled": -5.68, "lowest_empty": -3.84}}, "dipole_e_Å": -0.28, "positions_Å": "Al6 3.56 3.10 16.18; N16 4.49 1.56 15.46; N17 1.79 3.10 15.46; N20 4.49 4.65 15.46"}, {"state": "H in the gas", "formula": "H", "bonded_neighbours_Å": {"H1": "none"}, "bader_charges_e": {"H1": 0.0}, "moments_muB": {"molecule": 1.0, "H1": 1.0}}]}, "run_times": ["relaxations with the learned potential PET-MAD and D3(BJ), 2 runs (125 to 126 atoms): 29 to 39 s each on 8 vCPUs (AMD EPYC, Intel Xeon).", "r²SCAN+rVV10 relaxation in our DFT code, with the learned potential PET-MAD choosing the steps, 4 runs (125 to 126 atoms): 56 to 651 s each on 16 vCPUs (AMD EPYC, AMD EPYC 9755, Intel Xeon).", "r²SCAN+rVV10 single point in our DFT code, with a search for lower electronic states, 4 runs (125 to 126 atoms): 76 to 233 s each on 16 vCPUs (AMD EPYC, AMD EPYC 9755, Intel Xeon).", "rev-vdW-DF2 single point in our DFT code, with a search for lower electronic states, 2 runs (125 to 126 atoms): 85 to 196 s each on 16 vCPUs (AMD EPYC, Intel Xeon).", "RPBE single point in our DFT code, with a search for lower electronic states, 2 runs (125 to 126 atoms): 191 to 199 s each on 16 vCPUs (Intel Xeon).", "HSE06-D3(BJ) single point in our DFT code, with a search for lower electronic states, 2 runs (125 to 126 atoms): 602 to 744 s each on 16 vCPUs (Intel Xeon, Intel Xeon Platinum 8488C).", "ωB97M-V single point in our DFT code, with a search for lower electronic states, 2 runs (125 to 126 atoms): 1,336 to 3,400 s each on 16 vCPUs (AMD EPYC, AMD EPYC 9755).", "r²SCAN+rVV10 relaxation of a molecule in our DFT code, with the learned potential PET-MAD choosing the steps (1 atoms): 53 s on 8 vCPUs (AMD EPYC).", "r²SCAN+rVV10 single point of a molecule in our DFT code, with a search for lower electronic states (1 atoms): 44 s on 8 vCPUs (AMD EPYC).", "rev-vdW-DF2 single point of a molecule in our DFT code, with a search for lower electronic states (1 atoms): 23 s on 8 vCPUs (AMD EPYC).", "RPBE single point of a molecule in our DFT code, with a search for lower electronic states (1 atoms): 16 s on 8 vCPUs (AMD EPYC).", "HSE06-D3(BJ) single point of a molecule in our DFT code, with a search for lower electronic states (1 atoms): 15 s on 8 vCPUs (AMD EPYC).", "ωB97M-V single point of a molecule in our DFT code, with a search for lower electronic states (1 atoms): 34 s on 8 vCPUs (AMD EPYC)."]}